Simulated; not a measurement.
{"formula": "Na4Ga3Ge3O12Br", "space_group": "P-43n", "property": "relaxed structure and formation energy", "method": {"name": "r²SCAN", "program": "dft", "known_error": "On oxides and halides in our tests, it missed measured formation enthalpies by 0.07 eV per atom and volumes by 1% on average. Its competing phases and elements may have used any of our builds. Put on one zero, their energies agreed within 0.13 meV per atom in nine of ten, but about one magnetic run in fifty ended in another state."}, "notes": ["A learned potential took the relaxation's first steps, and DFT finished it. No distortion of lower symmetry was looked for, except any that an order of spins or orbitals brings, so the crystal may be unstable against one.", "The hull is built from a list of measured and predicted phases of these elements, in the same method. Most of those were relaxed by a learned potential and then loosely by DFT, which in a few left the potential's cell as it was.", "Our list of phases has no other structure of this formula, so none was compared.", "The gap in r²SCAN is typically 20 to 30% too narrow, by our tests."], "values": {"formation_energy_eV_per_atom": -1.988, "energy_above_hull_meV_per_atom": 0, "cohesive_energy_eV_per_atom": 4.59, "band_gap_eV": 4.08, "gap_is_direct": true, "least_direct_gap_eV": 4.08, "density_g_per_cm3": 3.4, "volume_Å3_per_atom": 16.8, "magnetic_order": "none", "dimensions_of_bonding": 3, "is_polar": false, "nearest_neighbours_Å": {"Ge–O": 1.75, "Ga–O": 1.83, "Na–O": 2.29, "Na–Br": 2.81}, "neighbours": {"Na": "3 O at 2.29 Å and 1 Br at 2.81 Å [NaO₃Br tetrahedron, angles 104 to 114°]", "Ga": "4 O at 1.83 Å [GaO₄ tetrahedron]", "Ge": "4 O at 1.75 Å [GeO₄ tetrahedron, angles 107 to 114°]", "O": "1 Ge at 1.75 Å, 1 Ga at 1.83 Å (Ge–O–Ga 130°) and 1 Na at 2.29 Å", "Br": "4 Na at 2.81 Å"}, "shortest_distances_of_other_pairs_Å": {"Ga–Ge": 3.24, "Na–Ga": 3.45, "Na–Ge": 3.45}, "lowest_mixture_of_other_formulas": [{"formula": "NaGaGeO4", "space_group": "P6_3", "share_of_atoms": 0.913, "formation_energy_eV_per_atom": -1.992, "structure_is_by_analogy": true}, {"formula": "NaBr", "space_group": "Fm-3m", "share_of_atoms": 0.087, "formation_energy_eV_per_atom": -1.807, "structure_is_from": "the Materials Project"}], "energy_above_that_mixture_meV_per_atom": -12}, "structure": {"cell": {"a": 9.176}, "sites": [["Na", "8e", 0.1768, 0.1768, 0.1768], ["Ga", "6c", 0.25, 0.5, 0], ["Ge", "6d", 0.25, 0, 0.5], ["O", "24i", 0.0787, 0.3604, 0.6467], ["Br", "2a", 0, 0, 0]], "relaxed_in": "r²SCAN", "before_relaxation": {"source": "a calculated one from the Materials Cloud three-dimensional crystals database, as copied in the data set Massive Atomic Diversity", "space_group": "P-43n", "cell": {"a": 9.192}, "sites": [["Na", "8e", 0.1757, 0.1757, 0.1757], ["Ga", "6c", 0.25, 0.5, 0], ["Ge", "6d", 0.25, 0, 0.5], ["O", "24i", 0.0796, 0.3598, 0.6471], ["Br", "2a", 0, 0, 0]]}}, "notes_on_the_results": {"notes": ["Through its 3 O and 1 Br, Na shares corners with 3 Na (Na–Br–Na 109°), 3 Ga and 3 Ge. Through its 4 O, Ga shares corners with 4 Na and 4 Ge. Through its 4 O, Ge shares corners with 4 Na and 4 Ga.", "The formation energy is relative to bcc Na, α-Ga, diamond Ge, O₂ molecules and solid Br₂.", "No moments survive from a start with parallel spins.", "The band gap is direct, at Γ."]}, "run_times": {"relaxation_and_ground_state": ["The learned potential PET-MAD, first guess at the structure, which DFT may not use (46 atoms): 13 s on 4 vCPUs (AMD EPYC).", "r²SCAN single point, 2 runs (46 atoms): 10 s (54 k-points) and 17 s (3×3×3 k-mesh, spin-polarised) on 16 vCPUs (AMD EPYC).", "r²SCAN relaxation (46 atoms, 3×3×3 k-mesh, 3 steps): 11 s on 16 vCPUs (AMD EPYC).", "r²SCAN single point with band energies, 2 runs (46 atoms, 3×3×3 k-mesh): 12 s (bands at 3 k-points) and 20 s (bands at 26 k-points) on 16 vCPUs (AMD EPYC).", "Together these used 20 vCPU-minutes."]}}